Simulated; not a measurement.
{"material": "Cu(111) on AlF₃(11−20) (rhombohedral trifluoride structure)", "family": "metal films on oxides and halides", "design": {"metal": "Cu(111)", "substrate": "AlF3(11-20)"}, "interface": "Cu(111) on AlF₃(11−20) (rhombohedral trifluoride structure)", "metal_structure": "fcc", "model": "A clean film on a clean face, at 0 K. It is strained to a common cell with at least six of its atoms to a layer, and never to a smaller one or a multiple of that, even where the two lattices match, so it usually meets the face at many different sites. The work of adhesion is the work to part them, or twice the metal's surface energy if that is less. The contact angle follows from it by the Young–Dupré equation.", "method": "r²SCAN+rVV10 with PAW at 450 eV, in the DFT code. The learned potential PET-MAD searched for the face's reconstruction and the film's placing, and DFT relaxed the lowest that it found, with the ceramic's lower half held and the film's outer layers rigid. There is no dipole correction. Each material's crystal and surface energy, and an insulator's band edges, were calculated once beforehand, and aren't among this design's timed runs.", "check_against_measurements": {"summary": "The work of adhesion was compared with published wetting, mostly read at second hand (Harding 1970, Ogino 1973, Li 1992, Gladkikh 2015, and others). Nearly all is of liquid drops, whose works were divided by 0.78, the median ratio of the liquids' measured tensions to the calculated surface energies. On 46 pairs, changes were 0.73 J/m² off, against 0.84 for predicting none, but changes of substrate alone were no better than predicting none, and Fe, Co and Ni on silica came out about 1 J/m² too low. So the least change is supported only for a change of metal. A single contact angle, fitted to all pairs, does better, at 0.60. Pairs that reacted in the laboratory were left out, though some are allowed here, such as Ti on MgO. The angle was not scored, and the height and the barrier are unchecked. Three pairs that were found later, on Y₂O₃ and BaTiO₃, were missed by 0.4 to 0.6 J/m², and leave those figures nearly as they are. Only 16 of the listed crystals were compared, so the rest are unchecked, as are films of Sb, Bi and compounds.", "properties": {"work of adhesion": {"bar": "missed, with an error in a change of 0.73 J/m² where at most 0.45 was allowed, and 73% of signs right where 80% were needed", "least_change_taken_as_resolved": "0.8 J/m²"}}, "failed": {"a work of adhesion's change between two substrates": "an error in a change of 0.68 J/m², against a bar of 0.45 and 0.60 for predicting no change"}}, "known_limit": "The work to part is the strained film's, while the metal's surface energy is the unstrained one. The contact angle, the cap on the work of adhesion and any interface energy therefore mix the two, and may be biased where the strain changes the film's area by over 5%, as it does in this cell. The size of that bias wasn't calculated.", "work_of_adhesion_J_per_m2": 0.3, "work_to_part_J_per_m2": 0.3, "work_to_part_before_sides_relax_J_per_m2": 0.34, "work_to_part_by_PET_MAD_J_per_m2": 0.27, "given_back_as_sides_relax_J_per_m2": {"film": 0.0, "ceramic": 0.03}, "contact_angle_degrees": 147, "metal_surface_energy_J_per_m2": 1.85, "ceramic_surface_energy_mean_of_both_faces_J_per_m2": 1.27, "first_layer_above_highest_ceramic_atom_angstrom": 2.4, "first_layer_to_nearest_ceramic_atom": {"Cu–F": {"least_angstrom": 2.39, "mean_angstrom": 2.98, "film_atoms": 18, "film_atoms_near_the_least": 6, "near_means_within_angstrom": 0.35}, "Cu–Al": {"least_angstrom": 3.68, "mean_angstrom": 4.04, "film_atoms": 18, "film_atoms_near_the_least": 9, "near_means_within_angstrom": 0.35}}, "in_the_top_angstrom_of_a_cell_of_the_bare_face": "3 F", "area_angstrom2": 103.9, "film_principal_strains": [0.0583, -0.0067], "angle_as_laid_between_film_shortest_in_plane_bond_and_face_shortest_repeat_degrees": 0.0, "k_mesh": [5, 2, 1], "electron_barrier_with_HSE06_edges_eV": 1.79, "ceramic_HSE06_gap_on_its_mesh_eV": 10.71, "barrier_range_over_the_middle_atoms_eV": 0.27, "barrier_definition": "The bulk's HSE06 conduction edge, lined up on the electrostatic potential at the slab's middle atoms, less the slab's r²SCAN+rVV10 Fermi level. The range is the span of those atoms' line-ups. That span is between single sites of a thin, relaxed slab, and isn't the mean's error. In 173 test designs the innermost atoms alone moved the mean by at most about 0.25 eV.", "bulk_HSE06_and_r2SCAN_edges_seconds_on_16_CPUs": 45, "crystals": ["AlF₃ is indexed in R-3c, with a = 4.802 Å, c = 12.491 Å, as DFT relaxed it. It started from the Crystallography Open Database's entry 1000467, which PET-MAD relaxed first."], "structure_relaxed_by_PET_MAD": {"cell_angstrom": [[0.284, 4.994, 0.0], [-20.801, 0.0, 0.0], [0.0, 0.0, 29.265]], "elements": ["F", "F", "F", "F", "F", "F", "F", "F", "F", "Al", "Al", "Al", "Al", "Al", "Al", "F", "F", "F", "F", "F", "F", "F", "F", "F", "F", "F", "F", "F", "F", "F", "F", "F", "F", "Al", "Al", "Al", "Al", "Al", "Al", "F", "F", "F", "F", "F", "F", "F", "F", "F", "F", "F", "F", "F", "F", "F", "F", "F", "F", "Al", "Al", "Al", "Al", "Al", "Al", "F", "F", "F", "F", "F", "F", "F", "F", "F", "F", "F", "F", "F", "F", "F", "F", "F", "F", "Al", "Al", "Al", "Al", "Al", "Al", "F", "F", "F", "F", "F", "F", "F", "F", "F", "Cu", "Cu", "Cu", "Cu", "Cu", "Cu", "Cu", "Cu", "Cu", "Cu", "Cu", "Cu", "Cu", "Cu", "Cu", "Cu", "Cu", "Cu", "Cu", "Cu", "Cu", "Cu", "Cu", "Cu", "Cu", "Cu", "Cu", "Cu", "Cu", "Cu", "Cu", "Cu", "Cu", "Cu", "Cu", "Cu", "Cu", "Cu", "Cu", "Cu", "Cu", "Cu", "Cu", "Cu", "Cu", "Cu", "Cu", "Cu", "Cu", "Cu", "Cu", "Cu", "Cu", "Cu", "Cu", "Cu", "Cu", "Cu", "Cu", "Cu", "Cu", "Cu", "Cu", "Cu", "Cu", "Cu", "Cu", "Cu", "Cu", "Cu", "Cu", "Cu"], "positions_angstrom": [[-3.936, 0.872, 5.5], [-10.87, 0.872, 5.5], [-17.804, 0.872, 5.5], [-6.182, 4.122, 5.5], [-13.116, 4.122, 5.5], [-20.05, 4.122, 5.5], [-1.734, 0.0, 6.392], [-8.668, 0.0, 6.392], [-15.602, 0.0, 6.392], [-20.505, 4.937, 6.85], [-6.637, 4.937, 6.85], [-13.571, 4.937, 6.85], [-3.481, 0.057, 6.85], [-10.415, 0.057, 6.85], [-17.348, 0.057, 6.85], [-4.917, 4.994, 7.476], [-11.851, 4.994, 7.476], [-18.785, 4.994, 7.476], [-0.208, 1.531, 7.646], [-7.142, 1.531, 7.646], [-14.076, 1.531, 7.646], [-2.976, 3.464, 7.646], [-9.909, 3.464, 7.646], [-16.843, 3.464, 7.646], [-0.15, 3.963, 8.249], [-7.084, 3.963, 8.249], [-14.017, 3.963, 8.249], [-3.035, 1.031, 8.248], [-9.968, 1.031, 8.248], [-16.902, 1.031, 8.248], [-5.059, 2.497, 8.707], [-11.992, 2.497, 8.707], [-18.926, 2.497, 8.707], [-3.332, 2.525, 9.167], [-10.266, 2.525, 9.167], [-17.199, 2.525, 9.167], [-20.653, 2.47, 9.167], [-6.786, 2.47, 9.167], [-13.719, 2.47, 9.167], [-1.592, 2.497, 9.636], [-8.526, 2.497, 9.636], [-15.459, 2.497, 9.636], [-6.526, 0.996, 10.129], [-13.46, 0.996, 10.129], [-20.394, 0.996, 10.129], [-3.591, 3.998, 10.129], [-10.524, 3.998, 10.129], [-17.458, 3.998, 10.129], [-3.712, 1.543, 10.675], [-10.649, 1.544, 10.671], [-17.585, 1.545, 10.671], [-6.402, 3.449, 10.671], [-13.336, 3.449, 10.669], [-20.276, 3.451, 10.674], [-1.45, 4.997, 11.14], [-8.384, 4.994, 11.124], [-15.317, 4.995, 11.12], [-20.504, 4.975, 11.547], [-6.645, 4.968, 11.547], [-13.575, 4.964, 11.549], [-3.481, 0.021, 11.548], [-10.413, 0.026, 11.548], [-17.34, 0.029, 11.547], [-5.204, 0.001, 12.056], [-12.136, -0.001, 12.059], [-19.065, -0.003, 12.056], [-0.287, 1.481, 12.509], [-7.243, 1.469, 12.508], [-14.183, 1.464, 12.505], [-2.894, 3.516, 12.511], [-9.81, 3.525, 12.507], [-16.737, 3.529, 12.508], [-0.068, 4.088, 13.143], [-7.006, 4.061, 13.137], [-13.942, 4.048, 13.135], [-3.12, 0.913, 13.141], [-10.043, 0.935, 13.132], [-16.98, 0.943, 13.133], [-5.064, 2.496, 13.28], [-11.995, 2.494, 13.269], [-18.92, 2.5, 13.276], [-3.334, 2.508, 13.866], [-10.268, 2.531, 13.864], [-17.189, 2.542, 13.87], [-20.648, 2.494, 13.859], [-6.796, 2.463, 13.867], [-13.72, 2.449, 13.865], [-1.591, 2.493, 14.371], [-8.528, 2.501, 14.402], [-15.458, 2.491, 14.41], [-3.815, 3.187, 15.321], [-10.753, 3.294, 15.271], [-17.672, 3.347, 15.261], [-6.312, 1.699, 15.282], [-13.242, 1.635, 15.25], [-20.165, 1.86, 15.333], [-22.379, 3.843, 17.724], [-17.771, 3.537, 17.625], [-20.035, 4.907, 17.735], [-22.553, 1.328, 17.725], [-13.208, 3.322, 17.724], [-15.403, 4.677, 17.702], [-17.918, 1.034, 17.734], [-20.173, 2.407, 17.643], [-8.57, 3.017, 17.715], [-10.808, 4.402, 17.676], [-13.322, 0.82, 17.648], [-15.559, 2.175, 17.712], [-3.944, 2.763, 17.64], [-6.231, 4.144, 17.733], [-8.728, 0.511, 17.706], [-10.934, 1.899, 17.713], [-4.112, 0.265, 17.735], [-6.346, 1.639, 17.619], [-21.618, 2.55, 19.69], [-17.036, 2.261, 19.694], [-19.242, 3.627, 19.666], [-21.501, 5.049, 19.716], [-12.428, 2.006, 19.69], [-14.667, 3.376, 19.708], [-16.893, 4.74, 19.692], [-19.416, 1.15, 19.696], [-7.796, 1.718, 19.683], [-10.055, 3.11, 19.701], [-12.278, 4.512, 19.679], [-14.787, 0.879, 19.691], [-3.217, 1.466, 19.697], [-5.429, 2.824, 19.664], [-7.686, 4.215, 19.712], [-10.194, 0.61, 19.695], [-3.076, 3.944, 19.697], [-5.598, 0.346, 19.692], [-20.879, 1.259, 21.709], [-16.272, 0.982, 21.709], [-18.504, 2.369, 21.709], [-20.737, 3.756, 21.709], [-11.665, 0.704, 21.709], [-13.898, 2.092, 21.709], [-16.13, 3.479, 21.709], [-18.362, 4.866, 21.709], [-7.058, 0.427, 21.709], [-9.291, 1.814, 21.709], [-11.523, 3.202, 21.709], [-13.756, 4.589, 21.709], [-2.452, 0.15, 21.709], [-4.684, 1.537, 21.709], [-6.916, 2.924, 21.709], [-9.149, 4.311, 21.709], [-2.31, 2.647, 21.709], [-4.542, 4.034, 21.709], [-22.272, 3.849, 23.765], [-17.666, 3.572, 23.765], [-19.898, 4.959, 23.765], [-22.414, 1.352, 23.765], [-13.059, 3.294, 23.765], [-15.291, 4.681, 23.765], [-17.807, 1.074, 23.765], [-20.04, 2.462, 23.765], [-8.452, 3.017, 23.765], [-10.684, 4.404, 23.765], [-13.201, 0.797, 23.765], [-15.433, 2.184, 23.765], [-3.845, 2.739, 23.765], [-6.078, 4.126, 23.765], [-8.594, 0.52, 23.765], [-10.826, 1.907, 23.765], [-3.987, 0.242, 23.765], [-6.22, 1.629, 23.765]]}, "structure_relaxed_by_DFT": {"cell_angstrom": [[0.284, 4.994, 0.0], [-20.801, 0.0, 0.0], [0.0, 0.0, 29.265]], "elements": ["F", "F", "F", "F", "F", "F", "F", "F", "F", "Al", "Al", "Al", "Al", "Al", "Al", "F", "F", "F", "F", "F", "F", "F", "F", "F", "F", "F", "F", "F", "F", "F", "F", "F", "F", "Al", "Al", "Al", "Al", "Al", "Al", "F", "F", "F", "F", "F", "F", "F", "F", "F", "F", "F", "F", "F", "F", "F", "F", "F", "F", "Al", "Al", "Al", "Al", "Al", "Al", "F", "F", "F", "F", "F", "F", "F", "F", "F", "F", "F", "F", "F", "F", "F", "F", "F", "F", "Al", "Al", "Al", "Al", "Al", "Al", "F", "F", "F", "F", "F", "F", "F", "F", "F", "Cu", "Cu", "Cu", "Cu", "Cu", "Cu", "Cu", "Cu", "Cu", "Cu", "Cu", "Cu", "Cu", "Cu", "Cu", "Cu", "Cu", "Cu", "Cu", "Cu", "Cu", "Cu", "Cu", "Cu", "Cu", "Cu", "Cu", "Cu", "Cu", "Cu", "Cu", "Cu", "Cu", "Cu", "Cu", "Cu", "Cu", "Cu", "Cu", "Cu", "Cu", "Cu", "Cu", "Cu", "Cu", "Cu", "Cu", "Cu", "Cu", "Cu", "Cu", "Cu", "Cu", "Cu", "Cu", "Cu", "Cu", "Cu", "Cu", "Cu", "Cu", "Cu", "Cu", "Cu", "Cu", "Cu", "Cu", "Cu", "Cu", "Cu", "Cu", "Cu"], "positions_angstrom": [[-3.936, 0.872, 5.5], [-10.87, 0.872, 5.5], [-17.804, 0.872, 5.5], [-6.182, 4.122, 5.5], [-13.116, 4.122, 5.5], [-20.05, 4.122, 5.5], [-1.734, 0.0, 6.392], [-8.668, 0.0, 6.392], [-15.602, 0.0, 6.392], [-20.505, 4.937, 6.85], [-6.637, 4.937, 6.85], [-13.571, 4.937, 6.85], [-3.481, 0.057, 6.85], [-10.415, 0.057, 6.85], [-17.348, 0.057, 6.85], [-4.917, 4.994, 7.476], [-11.851, 4.994, 7.476], [-18.785, 4.994, 7.476], [-0.208, 1.531, 7.646], [-7.142, 1.531, 7.646], [-14.076, 1.531, 7.646], [-2.976, 3.464, 7.646], [-9.909, 3.464, 7.646], [-16.843, 3.464, 7.646], [-0.15, 3.963, 8.249], [-7.084, 3.963, 8.249], [-14.017, 3.963, 8.249], [-3.035, 1.031, 8.248], [-9.968, 1.031, 8.248], [-16.902, 1.031, 8.248], [-5.059, 2.497, 8.707], [-11.992, 2.497, 8.707], [-18.926, 2.497, 8.707], [-3.332, 2.525, 9.167], [-10.266, 2.525, 9.167], [-17.199, 2.525, 9.167], [-20.653, 2.47, 9.167], [-6.786, 2.47, 9.167], [-13.719, 2.47, 9.167], [-1.592, 2.497, 9.636], [-8.526, 2.497, 9.636], [-15.459, 2.497, 9.636], [-6.526, 0.996, 10.129], [-13.46, 0.996, 10.129], [-20.394, 0.996, 10.129], [-3.591, 3.998, 10.129], [-10.524, 3.998, 10.129], [-17.458, 3.998, 10.129], [-3.713, 1.526, 10.636], [-10.65, 1.526, 10.634], [-17.583, 1.526, 10.635], [-6.404, 3.468, 10.636], [-13.336, 3.468, 10.634], [-20.273, 3.468, 10.636], [-1.451, 4.994, 11.103], [-8.385, 4.994, 11.108], [-15.318, 4.995, 11.106], [-20.515, 4.964, 11.577], [-6.649, 4.962, 11.578], [-13.582, 4.956, 11.585], [-3.472, 0.03, 11.577], [-10.406, 0.038, 11.586], [-17.338, 0.034, 11.579], [-5.201, -0.001, 12.035], [-12.136, -0.0, 12.042], [-19.07, 0.001, 12.035], [-0.304, 1.475, 12.482], [-7.234, 1.472, 12.486], [-14.168, 1.469, 12.488], [-2.885, 3.519, 12.484], [-9.824, 3.522, 12.485], [-16.753, 3.524, 12.485], [-0.076, 4.023, 13.098], [-7.003, 4.016, 13.099], [-13.943, 3.991, 13.093], [-3.112, 0.971, 13.098], [-10.045, 1.001, 13.093], [-16.985, 0.984, 13.098], [-5.058, 2.493, 13.316], [-11.997, 2.492, 13.42], [-18.932, 2.499, 13.314], [-3.329, 2.562, 13.892], [-10.25, 2.592, 13.92], [-17.206, 2.577, 13.897], [-20.661, 2.432, 13.89], [-6.786, 2.424, 13.896], [-13.744, 2.4, 13.922], [-1.594, 2.496, 14.383], [-8.514, 2.494, 14.4], [-15.48, 2.503, 14.404], [-3.779, 3.575, 15.129], [-10.632, 3.717, 15.087], [-17.656, 3.637, 15.104], [-6.34, 1.384, 15.118], [-13.366, 1.277, 15.095], [-20.213, 1.419, 15.129], [-22.359, 3.841, 17.546], [-17.772, 3.558, 17.5], [-20.022, 4.933, 17.539], [-22.544, 1.338, 17.548], [-13.188, 3.302, 17.552], [-15.389, 4.674, 17.533], [-17.896, 1.061, 17.556], [-20.157, 2.446, 17.533], [-8.551, 3.003, 17.546], [-10.789, 4.393, 17.502], [-13.308, 0.8, 17.488], [-15.548, 2.178, 17.547], [-3.946, 2.734, 17.529], [-6.216, 4.112, 17.555], [-8.717, 0.506, 17.535], [-10.923, 1.889, 17.548], [-4.082, 0.246, 17.546], [-6.328, 1.616, 17.499], [-21.614, 2.542, 19.528], [-17.014, 2.269, 19.526], [-19.229, 3.648, 19.511], [-21.474, 5.044, 19.533], [-12.409, 1.992, 19.515], [-14.643, 3.377, 19.532], [-16.866, 4.755, 19.521], [-19.389, 1.152, 19.52], [-7.785, 1.708, 19.519], [-10.034, 3.103, 19.524], [-12.254, 4.496, 19.508], [-14.762, 0.878, 19.518], [-3.196, 1.442, 19.531], [-5.421, 2.817, 19.513], [-7.666, 4.21, 19.533], [-10.175, 0.598, 19.524], [-3.048, 3.934, 19.525], [-5.568, 0.326, 19.515], [-20.85, 1.252, 21.526], [-16.243, 0.974, 21.526], [-18.475, 2.362, 21.526], [-20.708, 3.749, 21.526], [-11.636, 0.697, 21.526], [-13.868, 2.084, 21.526], [-16.101, 3.472, 21.526], [-18.333, 4.859, 21.526], [-7.029, 0.42, 21.526], [-9.262, 1.807, 21.526], [-11.494, 3.194, 21.526], [-13.727, 4.581, 21.526], [-2.423, 0.142, 21.526], [-4.655, 1.529, 21.526], [-6.887, 2.917, 21.526], [-9.12, 4.304, 21.526], [-2.281, 2.639, 21.526], [-4.513, 4.027, 21.526], [-22.243, 3.842, 23.581], [-17.636, 3.564, 23.581], [-19.869, 4.951, 23.581], [-22.385, 1.344, 23.581], [-13.03, 3.287, 23.581], [-15.262, 4.674, 23.581], [-17.778, 1.067, 23.581], [-20.011, 2.454, 23.581], [-8.423, 3.009, 23.581], [-10.655, 4.396, 23.581], [-13.172, 0.79, 23.581], [-15.404, 2.177, 23.581], [-3.816, 2.732, 23.581], [-6.049, 4.119, 23.581], [-8.565, 0.512, 23.581], [-10.797, 1.899, 23.581], [-3.958, 0.235, 23.581], [-6.191, 1.622, 23.581]]}, "run_times": ["search of a film's placings with PET-MAD (168 atoms): 130 s on 16 vCPUs (AMD EPYC).", "r²SCAN+rVV10 relaxation of a slab, 5 runs (72 to 168 atoms): 50 to 1,127 s each on 16 vCPUs (AMD EPYC).", "r²SCAN+rVV10 levels of a slab (168 atoms): 179 s on 16 vCPUs (AMD EPYC)."]}